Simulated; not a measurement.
{"material": "amorphous Ti₅₂La₄₈ oxide", "nominal_atomic_percent": {"La": 17.39, "O": 63.77, "Ti": 18.84}, "how_its_cells_were_made": "The learned potential PET-MAD-S 1.6 cooled 6 melts of about 101 atoms (starting temperature 3500 to 4200 K) at 77 to 93 K/ps, with its pressure corrected to DFT's, to 45% of their starting temperature, and then to 300 K in a few ps. VASP, in r²SCAN+rVV10 without spin, then relaxed each glass's atoms and volume at 0 K. Springs kept the hot anions from pairing. So fast a quench leaves more disorder than a real glass has, and the composition may really crystallise or unmix.", "cell": "Number 6 of 6. One cell's values scatter about the glass's.", "atoms_in_the_cell": {"La": 18, "O": 65, "Ti": 19}, "structure": {"method": "A learned potential's quench, last relaxed in r²SCAN+rVV10 by our DFT code.", "cubic_cell_side_angstrom": 11.255, "positions_angstrom": {"La": [[5.04, 0.41, 5.53], [1.4, 4.4, 9.79], [6.41, 8.62, 11.18], [9.37, 5.28, 4.89], [8.9, 0.06, 6.85], [1.61, 0.42, 7.96], [2.74, 3.47, 3.53], [10.92, 2.55, 1.44], [5.6, 0.81, 9.65], [5.44, 5.88, 8.53], [4.57, 4.6, 0.64], [7.25, 2.83, 3.09], [8.08, 10.27, 3.41], [1.33, 10.81, 3.42], [2.39, 7.76, 9.96], [2.47, 7.35, 6.11], [3.63, 8.24, 2.32], [10.63, 8.29, 1.15]], "O": [[11.21, 1.34, 6.35], [8.94, 6.25, 6.98], [6.93, 3.62, 0.87], [11.06, 2.32, 9.11], [6.84, 11.02, 0.17], [0.64, 4.45, 2.79], [6.71, 1.34, 7.23], [3.68, 10.85, 3.44], [8.34, 1.26, 9.82], [6.18, 5.62, 10.68], [10.53, 9.63, 3.1], [5.58, 9.61, 2.14], [5.8, 6.66, 2.0], [9.54, 3.25, 3.41], [10.65, 0.42, 0.11], [6.55, 7.52, 6.84], [4.57, 7.19, 4.56], [7.49, 5.32, 3.47], [7.62, 3.91, 9.06], [9.12, 2.6, 7.42], [4.03, 2.19, 1.98], [7.06, 7.75, 4.06], [1.34, 6.53, 8.14], [9.06, 0.9, 4.65], [4.21, 2.56, 10.44], [1.6, 9.59, 1.35], [7.41, 7.23, 9.31], [1.06, 7.4, 2.91], [0.83, 6.37, 0.23], [5.2, 3.71, 7.41], [2.09, 0.63, 10.19], [10.96, 3.75, 5.61], [5.08, 4.26, 3.41], [0.59, 1.78, 3.63], [0.01, 6.79, 5.77], [1.15, 9.16, 5.12], [0.41, 9.28, 10.39], [8.38, 9.55, 8.27], [1.55, 0.94, 1.43], [9.51, 9.17, 5.52], [9.66, 7.06, 3.33], [6.19, 0.76, 3.36], [8.52, 6.09, 0.85], [10.75, 4.67, 8.21], [3.41, 2.21, 5.47], [3.02, 4.9, 5.74], [4.07, 0.22, 7.72], [4.12, 7.93, 0.19], [3.98, 7.57, 7.99], [10.72, 10.76, 8.27], [2.36, 9.49, 8.22], [9.07, 9.66, 10.88], [3.45, 5.42, 9.87], [1.87, 3.08, 7.69], [10.13, 7.72, 8.67], [6.82, 10.09, 5.44], [9.55, 3.74, 10.94], [1.94, 3.38, 0.55], [7.42, 3.62, 5.58], [4.37, 9.38, 6.02], [8.15, 8.6, 1.72], [3.09, 5.69, 2.23], [4.19, 0.14, 0.44], [5.33, 9.71, 9.29], [8.7, 1.02, 1.74]], "Ti": [[9.24, 2.79, 9.38], [7.77, 4.75, 11.04], [3.45, 3.5, 6.72], [5.7, 5.94, 3.62], [3.1, 1.75, 0.42], [4.16, 9.53, 7.91], [11.13, 2.99, 7.29], [10.43, 2.15, 4.65], [1.05, 10.94, 0.1], [7.16, 3.09, 7.22], [8.01, 6.93, 2.45], [1.3, 5.89, 1.98], [10.78, 8.4, 4.59], [6.0, 8.41, 5.39], [4.92, 0.05, 2.16], [10.83, 6.4, 7.57], [10.08, 9.48, 9.32], [8.61, 0.22, 0.12], [8.18, 7.75, 7.86]]}}, "density": {"method": "The volume that VASP's r²SCAN+rVV10 gave after the learned potential's quench.", "known_error": "It was 4% from the measured density (root mean square) in 45 oxide glasses and dense films.", "g_per_cm3": 5.18}, "thermal_conductivity": {"method": "Calculated by the harmonic theory of Allen and Feldman, in r²SCAN+rVV10 without spin, by our plane-wave PAW DFT code. That relaxed the cell's atoms again at its volume, to 0.003 eV/Å, and found its force constants by perturbation theory, at 500 eV and Γ. They were interpolated to 4×4×4 wavevectors, with the long-ranged forces of the Born charges. A mode's diffusivity sums its couplings to the others by the heat flux, and we gave that sum's delta function a Gaussian's standard deviation of 1 meV, which is four spacings of the lower half of the modes. The modes have Bose–Einstein statistics, and the structure is frozen at every temperature. Anharmonicity, the long free paths of sound waves, any electrons' heat and a film's interfaces are left out.", "known_error": "It usually reads low, and it failed its check on films. For about 55 bulk oxide glasses at room temperature, it gave a median 0.8 of the measured value, and 0.65 to 1.1 for eight in ten. About a quarter of those were measured as diffusivities, which we multiplied by our own heat capacities. For 19 oxide and nitride films the median was 0.8 too, but that range was 0.5 to 1.6, and it predicted the changes between one laboratory's films no better than assuming none. In–Zn and In–Ga–Zn oxides read 0.45 to 0.75, and no oxide of Hf or Zr could be checked. Other temperatures are nearly unchecked, and the cold values can be much lower still, as Si₃N₄'s was at 100 K.", "at_300_k_w_per_m_k": 0.782, "along_x_y_and_z_at_300_k_w_per_m_k": [0.797, 0.757, 0.791], "by_temperature_w_per_m_k": {"100 K": 0.393, "150 K": 0.539, "200 K": 0.647, "250 K": 0.725, "300 K": 0.782, "400 K": 0.853, "500 K": 0.893, "600 K": 0.918}}, "dielectric_response": {"method": "Perturbation theory in r²SCAN+rVV10 by our DFT code, on a shifted 2×2×2 mesh, with the ions' part from the harmonic modes at Γ. One soft mode can dominate that part in a cell.", "known_error": "These weren't themselves checked against measurements. In 356 oxide cells both constants were a median 2% above those of a method in VASP, whose static constant erred by about 25% against measured oxides. That one was 1.6 to 1.8 times too high for five of nine films with much La or Zr, and only 0.4 to 0.6 of the four highest measured constants, those of Nb₂O₅, SrTa₂O₆, LaLuO₃ and a bismuth borate.", "electronic_dielectric_constant": 4.49, "static_dielectric_constant": 22.1, "mean_born_charges_e": {"La": 4.3, "O": -2.5, "Ti": 4.49}}, "run_times": ["r²SCAN+rVV10 relaxation, perturbation theory with a field and Allen–Feldman sums in our DFT code (102 atoms): 727 s on 16 vCPUs (AMD EPYC)."]}